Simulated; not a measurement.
{"formula": "Bi3GaO6", "space_group": "Cmc2_1", "property": "vacancy", "of": {"defect": "Ga vacancy", "charge": 0}, "method": {"name": "r²SCAN supercell, relaxed in a fixed cell", "program": "dft", "known_error": "In 25 pure metals the vacancy's energy was 0.3 eV from the measured one on average and up to 1.1 eV off, and five vacancies other than O's in compounds with a gap were 0.2 to 1.1 eV too low; no alloy or metallic compound was checked, and of magnetic compounds only two oxides, whose O vacancies were 0.3 and 0.9 eV too high."}, "notes": ["Only the neutral defect was calculated, though in a crystal with a gap a charged one may cost less.", "The values leave out spin–orbit coupling.", "The remaining notes are on the crystal's structure and ground state.", "With spin–orbit coupling a gap in r²SCAN is usually too narrow, so it needn't be nearer the real one than the gap without."], "structure": {"cell": {"a": 9.516, "b": 11.87, "c": 5.447}, "sites": [["Bi", "4a", 0, 0.1005, 0], ["Bi", "8b", 0.1917, 0.3828, -0.0135], ["Ga", "4a", 0, 0.3047, 0.5409], ["O", "4a", 0, 0.276, 0.2131], ["O", "4a", 0, 0.4395, 0.7151], ["O", "8b", 0.1494, 0.0334, 0.2598], ["O", "8b", 0.1634, 0.2492, 0.6943]], "relaxed_in": "r²SCAN", "starting_structure": "a calculated one from the Alexandria database"}, "values": {"formation_energy_with_its_atom_put_in_its_element_eV": null, "element_as": null, "change_of_net_moment_muB": null}, "ground_state": {"method": "r²SCAN", "program": "dft", "energy_above_hull_meV_per_atom": 58, "magnetic_order": "none"}, "notes_on_the_results": {"notes": ["Its energy isn't settled. Of the 42 atoms over 5.1 Å away, it moves 4 by more than the 0.5 Å that is allowed. The largest such move is O's 0.84 Å, so the supercell may be too small for it, or the crystal unstable. The crystal itself has a lower form, into which the defect lets it relax. With the atom put back, the supercell of 80 atoms relaxes to 16 meV per atom under the crystal, or 1.32 eV in all. There O has moved furthest, by 0.70 Å, and to within 0.1 Å the space group is Cc. In a supercell of 80 atoms that repeats every 10.9 Å, the calculation gave 6.53 eV for the vacancy, against α-Ga (space group Cmce). The vacancy is set against the supercell relaxed without it, which lies 1.32 eV under the undistorted crystal. The cell's net moment changed by 1.00 μB. A lone vacancy's energy in this crystal may be very different, so nothing here counts as a value. A learned potential (PET-OMat) gave DFT its first guess. Seven further starting structures for DFT had a new bond between two of the vacancy's anions, or one anion moved into the empty site. One of the first kind gave the lowest form. Its lead over the other forms may include the crystal's own gain.", "The remaining notes are on the crystal's structure and ground state.", "Without spin–orbit coupling, a wide gap in r²SCAN of an oxide of Bi is typically within about 10% of the measured edge of absorption."]}, "run_times": {"this_property": ["The learned potential PET-OMat, relaxations of a supercell with a vacancy (79 atoms, 1 defect position): 85 s on 16 vCPUs (AMD EPYC).", "r²SCAN relaxation in a fixed cell, 21 runs (6 k-points): from 26 s (79 atoms, 11 steps) to 4.0 min (79 atoms, spin-polarised, 10 steps) on 16 vCPUs, summing to 36 min.", "r²SCAN single point, 23 runs: from 18 s (79 atoms, 6 k-points, spin-polarised) to 4.2 min (79 atoms, 3×3×3 k-mesh, spin-polarised) on 16 vCPUs, summing to 22 min.", "r²SCAN single point, 2 runs (20 atoms): 11 s (24 k-points) and 36 s (108 k-points) on 4 vCPUs (Intel Xeon 6975P-C).", "Together these used 16 vCPU-hours.", "Its runs, timed or not, include those on the perfect crystal, but not any shared ones behind its element's energy."]}}